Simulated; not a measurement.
{"formula": "Mg2Si", "space_group": "Fm-3m", "property": "the optical frequencies, with the atoms that move in each", "method": {"name": "lattice dynamics at Γ, starting from the crystal as relaxed in optB88-vdW", "program": "VASP 6.6.1", "run_in": "optB88-vdW", "as_run": ["VASP calculated the vibrations at Γ from displacements in optB88-vdW, for the relaxed crystal."], "in_general": "The harmonic frequencies at the zone centre of the primitive cell are calculated in the ground state's own method and magnetic order, for a metal or an insulator. They leave out the longitudinal shift, anharmonicity and the rest of the zone, so they can't show that a crystal is stable. Against 15 or more crystals' measurements, r²SCAN's and HSE06's highest frequency was typically 2 or 3% off, more if soft. Our DFT code gives the force constants, or VASP the forces on displaced atoms, from which our own scripts take them. The scripts impose the crystal's symmetry and the acoustic sum rule, and find the modes."}, "notes": ["VASP calculated the vibrations at Γ from displacements in optB88-vdW, for the relaxed crystal."], "values": {"lowest_optical_vibration_at_Γ_in_cm⁻¹": 255, "highest_vibration_at_Γ_without_the_longitudinal_shift_in_cm⁻¹": 270}, "structure": {"cell": {"a": 6.351}, "sites": [["Mg", "8c", 0.25, 0.25, 0.25], ["Si", "4a", 0, 0, 0]], "relaxed_in": "optB88-vdW", "starting_structure": "a measured one from the Crystallography Open Database"}, "notes_on_the_results": {"notes": ["Optical vibrations at Γ in cm⁻¹, each with the element that has the largest share of its kinetic energy: 255 (×3, 100% Mg), 270 (×3, 63% Si). In a polar crystal these are the transverse frequencies.", "Each element's frequency in cm⁻¹, if one of its atoms moved in every primitive cell, all in step, with the other atoms held, as a root mean square over sites and directions: Mg 214 and Si 215. The root mean square of all the frequencies at Γ, with the three acoustic ones as zero, is 214 cm⁻¹."]}, "run_times": {"this_calculation": ["VASP, optB88-vdW forces in one displaced cell for Γ phonons, 2 runs (3 atoms, 6×6×6 k-mesh): 45 to 50 s each on 16 vCPUs (AMD EPYC)."]}}